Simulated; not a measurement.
{"material": "amorphous Al₇₂Si₂₂Ba₆ oxide", "nominal_atomic_percent": {"Al": 27.91, "Ba": 2.33, "O": 61.24, "Si": 8.53}, "how_its_cells_were_made": "The learned potential PET-MAD-S 1.6 cooled 6 melts of about 100 atoms (starting temperature 3800 to 4300 K) at 84 to 95 K/ps, with its pressure corrected to DFT's, to 45% of their starting temperature, and then to 300 K in a few ps. VASP, in r²SCAN+rVV10 without spin, then relaxed each glass's atoms and volume at 0 K. Springs kept the hot anions from pairing. So fast a quench leaves more disorder than a real glass has, and the composition may really crystallise or unmix.", "cell": "Number 3 of 6. One cell's values scatter about the glass's.", "atoms_in_the_cell": {"Al": 28, "Ba": 2, "O": 62, "Si": 9}, "structure": {"method": "A learned potential's quench, last relaxed in r²SCAN+rVV10 by our DFT code.", "cubic_cell_side_angstrom": 10.683, "positions_angstrom": {"Al": [[7.56, 9.68, 5.75], [7.0, 7.93, 1.83], [6.49, 2.51, 1.6], [9.78, 2.55, 4.74], [3.79, 0.69, 8.78], [7.91, 10.55, 0.39], [3.68, 4.22, 2.15], [4.85, 9.19, 0.32], [10.62, 10.36, 5.8], [7.74, 6.87, 4.74], [9.35, 2.75, 1.55], [4.95, 8.2, 5.67], [9.27, 9.14, 3.3], [4.18, 2.41, 4.16], [4.81, 3.11, 10.26], [3.0, 10.66, 5.79], [1.73, 9.65, 3.21], [6.27, 10.58, 8.42], [3.62, 0.92, 1.44], [9.0, 9.14, 8.34], [6.85, 4.95, 2.51], [1.25, 9.81, 8.4], [1.93, 4.57, 0.12], [5.0, 5.19, 5.0], [1.35, 2.27, 2.31], [10.06, 4.29, 9.35], [10.14, 9.0, 0.77], [5.38, 2.46, 7.24]], "Ba": [[0.81, 6.2, 2.9], [1.5, 2.94, 7.22]], "O": [[4.21, 10.04, 1.65], [7.64, 9.95, 7.49], [8.35, 7.56, 8.13], [8.09, 2.45, 4.68], [1.86, 8.29, 8.92], [6.67, 9.14, 0.57], [4.77, 7.68, 7.28], [1.47, 9.98, 5.01], [6.98, 2.69, 7.81], [6.67, 5.52, 4.2], [2.71, 1.0, 10.44], [3.95, 7.8, 10.56], [3.37, 6.03, 8.73], [1.89, 0.53, 2.44], [10.37, 5.09, 7.75], [7.92, 3.64, 2.23], [5.14, 0.71, 7.4], [9.18, 9.68, 4.97], [2.72, 8.23, 3.13], [10.51, 1.39, 5.81], [3.93, 4.16, 4.11], [0.88, 9.88, 0.33], [8.83, 9.8, 1.77], [9.09, 2.84, 9.41], [4.2, 9.63, 5.22], [7.5, 6.19, 1.33], [0.19, 8.81, 2.75], [9.11, 9.59, 10.01], [8.03, 1.49, 1.18], [6.13, 6.04, 8.77], [6.72, 0.23, 4.99], [9.8, 4.57, 0.76], [1.69, 4.02, 1.83], [3.31, 2.38, 2.53], [5.82, 1.88, 3.24], [8.1, 7.81, 3.26], [0.29, 1.86, 0.8], [8.57, 5.54, 9.62], [10.41, 2.56, 3.09], [10.48, 9.5, 7.37], [5.06, 1.76, 0.69], [4.83, 5.02, 6.74], [7.94, 5.24, 6.99], [7.27, 0.82, 9.58], [4.38, 6.86, 4.63], [3.11, 1.65, 5.32], [3.62, 4.14, 0.25], [9.75, 7.25, 0.75], [6.77, 8.12, 5.51], [5.42, 7.65, 2.42], [1.03, 3.8, 9.57], [0.62, 0.71, 8.99], [2.6, 0.01, 7.57], [9.35, 6.5, 5.34], [4.19, 2.56, 8.65], [5.48, 4.11, 1.95], [10.18, 4.1, 5.44], [3.38, 5.95, 2.35], [1.71, 6.31, 0.03], [6.6, 3.33, 10.3], [4.91, 10.14, 9.48], [5.57, 2.65, 5.49]], "Si": [[6.69, 1.76, 4.62], [7.68, 6.14, 8.33], [2.7, 7.19, 9.76], [9.5, 5.23, 6.38], [1.04, 0.74, 10.54], [3.98, 7.27, 3.02], [8.91, 5.92, 0.51], [7.55, 2.46, 9.28], [4.74, 6.2, 7.89]]}}, "density": {"method": "The volume that VASP's r²SCAN+rVV10 gave after the learned potential's quench.", "known_error": "It was 4% from the measured density (root mean square) in 45 oxide glasses and dense films.", "g_per_cm3": 3.1}, "thermal_conductivity": {"method": "Calculated by the harmonic theory of Allen and Feldman, in r²SCAN+rVV10 without spin, by our plane-wave PAW DFT code. That relaxed the cell's atoms again at its volume, to 0.003 eV/Å, and found its force constants by perturbation theory, at 500 eV and Γ. They were interpolated to 4×4×4 wavevectors, with the long-ranged forces of the Born charges. A mode's diffusivity sums its couplings to the others by the heat flux, and we gave that sum's delta function a Gaussian's standard deviation of 1.5 meV, which is four spacings of the lower half of the modes. The modes have Bose–Einstein statistics, and the structure is frozen at every temperature. Anharmonicity, the long free paths of sound waves, any electrons' heat and a film's interfaces are left out.", "known_error": "It usually reads low, and it failed its check on films. For about 55 bulk oxide glasses at room temperature, it gave a median 0.8 of the measured value, and 0.65 to 1.1 for eight in ten. About a quarter of those were measured as diffusivities, which we multiplied by our own heat capacities. For 19 oxide and nitride films the median was 0.8 too, but that range was 0.5 to 1.6, and it predicted the changes between one laboratory's films no better than assuming none. In–Zn and In–Ga–Zn oxides read 0.45 to 0.75, and no oxide of Hf or Zr could be checked. Other temperatures are nearly unchecked, and the cold values can be much lower still, as Si₃N₄'s was at 100 K.", "at_300_k_w_per_m_k": 1.12, "along_x_y_and_z_at_300_k_w_per_m_k": [1.12, 1.13, 1.11], "by_temperature_w_per_m_k": {"100 K": 0.461, "150 K": 0.705, "200 K": 0.888, "250 K": 1.02, "300 K": 1.12, "400 K": 1.25, "500 K": 1.32, "600 K": 1.37}}, "dielectric_response": {"method": "Perturbation theory in r²SCAN+rVV10 by our DFT code, on a shifted 2×2×2 mesh, with the ions' part from the harmonic modes at Γ. One soft mode can dominate that part in a cell.", "known_error": "These weren't themselves checked against measurements. In 356 oxide cells both constants were a median 2% above those of a method in VASP, whose static constant erred by about 25% against measured oxides. That one was 1.6 to 1.8 times too high for five of nine films with much La or Zr, and only 0.4 to 0.6 of the four highest measured constants, those of Nb₂O₅, SrTa₂O₆, LaLuO₃ and a bismuth borate.", "electronic_dielectric_constant": 2.67, "static_dielectric_constant": 8.19, "mean_born_charges_e": {"Al": 2.73, "Ba": 2.64, "O": -1.78, "Si": 3.15}}, "run_times": ["r²SCAN+rVV10 relaxation, perturbation theory with a field and Allen–Feldman sums in our DFT code (101 atoms): 401 s on 16 vCPUs (AMD EPYC)."]}